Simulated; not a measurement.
{"fragment": "Cp", "formula": "C5H5", "abbreviations": {"Cp": "cyclopentadienyl, C5H5"}, "face": "C54-TiSi₂(111)", "about": "Part of a network of reactions for the thermal atomic layer deposition of TiSi2 on itself. The slab was cut from the crystal at rev-vdW-DF2's lattice (a = 4.805, b = 8.267, c = 8.541 Å), and is 6.9 Å thick, with its lowest 42% of atoms held and Si outermost. In rev-vdW-DF2 it had the lowest surface energy of 26 endings of 9 low-index faces that aren't polar, each in its smallest cell, at chemical potentials midway between those of the film's equilibria with its two neighbouring solids. In rev-vdW-DF2's tests of this slab with Cl, CO and an adatom, a finer k-mesh than the energies' moved an energy of adsorption by up to 0.01 eV (1.1%), a wider cell (where the site was the same) by 0.006 eV (0.5%), and more held layers by 0.04 eV (3.5%), where the percentages are of those energies' mean size. The film is taken to be this form of the crystal, though it may grow in another, or be amorphous.", "method": "Plane-wave PAW DFT. rev-vdW-DF2 made the structures and vibrations, from starts that learned potentials proposed, and r²SCAN+rVV10, optB88-vdW and RPBE are single points on those structures. optB88-vdW is close kin to rev-vdW-DF2, so their agreement shows little, and RPBE has no dispersion, so it binds large fragments too weakly. A star marks what is adsorbed. Each fragment is alone in its cell on a clean face, where a film that grows is crowded and rough. Energies are electronic, with no zero-point energy unless they say so. The slab is Ti24Si48, with its lowest 30 atoms held, in a cell of 1.36 nm² by 22.5 Å, with a dipole correction. Its k-mesh is 2×2 shifted for structures and 3×3 for energies, which are extrapolated from a Gaussian smearing of 0.2 eV. Each energy had a search for lower electronic states. rev-vdW-DF2's also tested for a magnet, and the other methods have spin only where it found one. Free molecules and solids were relaxed in rev-vdW-DF2 too, in cells and meshes of their own, and each method has one cutoff for them and the slab. Atoms count as bonded within 1.22 times the sum of their covalent radii plus 0.1 Å, and hollows of different stacking aren't told apart. Wavenumbers are with the slab held still, so by the reduced mass the stretch of a bond to one of its atoms is too low, by up to about half where that atom is much the lighter.", "search": "The learned potential PET-MAD relaxed 112 starts, which were made by docking it at random sites. It then tried 96 changes to the lowest. Another learned potential relaxed 144 more starts. DFT relaxed 5 of the proposed structures.", "known_errors": ["Against 9 binding energies of H, O and small molecules on Ru, Rh and Ir, derived from measurements, the mean absolute error was 0.33 eV (29% of the mean size) in rev-vdW-DF2, 0.49 (43%) in r²SCAN+rVV10, 0.33 (29%) in optB88-vdW and 0.29 (25%) in RPBE. In rev-vdW-DF2, all of them were too strong. RPBE's error is mostly that of NH₃ and two alkanes, which it binds too weakly or not at all. In rev-vdW-DF2, 7 differences between them of over 0.2 eV (0.61 on average) were 25% off, and 100% had the right sign. So rev-vdW-DF2 missed our pass mark (0.2 eV and 25%, with differences under 50% off and 85% right in sign). Trends between faces are barely tested. No measured case had a halogen, a precursor or a large ligand, or was on Mo or a compound.", "A random 75 early fragments were searched again, about three times as hard and from another seed. In rev-vdW-DF2 that found a state over 0.1 eV lower (3% of a mean formation energy) in 6 of them, by at most 0.8 eV. The larger ones among them had had about 50 to 65 starts on PET-MAD, where later ones have 112."], "formation_energy_eV": {"reaction": "5 CH4(g) → (Cp)* + 7.5 H2(g)", "rev-vdW-DF2": 5.29, "r²SCAN+rVV10": 6.04, "optB88-vdW": 5.14, "RPBE": 6.63, "range": "1.49 eV, 26% of their mean size (0.90 eV without RPBE)", "signs": "agree"}, "in_rev-vdW-DF2": {"bonded": "C to 1 Ti (×5)", "bonds_to_the_slab_Å": {"C1–Ti(s)": [2.35], "C3–Ti(s)": [2.36], "C5–Ti(s)": [2.38], "C7–Ti(s)": [2.38], "C9–Ti(s)": [2.35]}, "own_bonds_Å": {"C1–C3": 1.43, "C3–C5": 1.42, "C5–C7": 1.42, "C1–C9": 1.43, "C7–C9": 1.42}, "bader_charge_e": -0.4, "bader_charges_e": {"C1": -0.15, "C3": -0.14, "C5": -0.13, "C7": -0.13, "C9": -0.15}, "work_function_eV": {"clean": 4.68, "with_it": 4.27}, "d_band_centre_of_the_bonded_atoms_when_clean_eV": 1.13, "largest_move_of_a_slab_atom_Å": 1.39, "wavenumbers_cm-1": "45 75 97 248 284 306 591 597 791 800 818 823 825 890 892 996 999 1047 1053 1111 1244 1347 1363 1413 1418 3122 3125 3136 3142 3148", "poses_and_their_eV_above_it_on_the_structures_mesh": [["C to 1 Ti (×5)", 0.0], ["C to 1 Si", 0.15], ["C to 1 Si", 0.25]], "structure_Å": "C1 0.00 0.00 2.37; H2 -0.73 -0.80 2.46; C3 1.41 -0.17 2.27; H4 1.94 -1.12 2.19; C5 2.01 1.12 2.36; H6 3.08 1.33 2.31; C7 0.97 2.08 2.51; H8 1.11 3.15 2.65; C9 -0.27 1.40 2.50; H10 -1.25 1.85 2.58; Ti(s) 0.69 1.05 0.38"}, "notes_on_the_results": {"doubts": ["It moves an atom of the slab by 1.39 Å, so it doesn't simply lie on the face as that was cut."]}, "run_times": ["a search for a fragment's poses with the learned potential PET-MAD (82 atoms): 547 s on 16 vCPUs (AMD EPYC).", "relaxations with a learned potential, and not DFT (82 atoms): 35 s on one shared H100.", "rev-vdW-DF2 relaxation of a slab, 6 runs (72 to 82 atoms): 25 to 278 s each on 16 vCPUs (AMD EPYC).", "rev-vdW-DF2 single point on a slab, with a search for lower electronic states, 3 runs (72 to 82 atoms): 15 to 211 s each on 16 vCPUs (AMD EPYC).", "r²SCAN+rVV10 single point on a slab, with a search for lower electronic states, 2 runs (72 to 82 atoms): 68 to 107 s each on 16 vCPUs (AMD EPYC).", "optB88-vdW single point on a slab, with a search for lower electronic states, 2 runs (72 to 82 atoms): 23 to 57 s each on 16 vCPUs (AMD EPYC).", "RPBE single point on a slab, with a search for lower electronic states, 2 runs (72 to 82 atoms): 29 to 31 s each on 16 vCPUs (AMD EPYC).", "rev-vdW-DF2 force constants of an adsorbate by finite differences in the DFT code, 2 runs (82 atoms): 444 to 445 s each on 16 vCPUs (AMD EPYC)."]}